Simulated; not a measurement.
{"material": "amorphous Ge₃₀As₂₁Se₄₉", "family": "selector and phase-change alloys", "design": {"base": "Se", "second": "Ge", "second_percent": 30, "third": "As", "third_percent": 21, "fourth": null, "fourth_percent": 0}, "nominal_atomic_percent": {"As": 21.0, "Ge": 30.0, "Se": 49.0}, "method": "One cell of this glass, which learned potentials quenched from the melt and DFT then relaxed. One cell's values scatter about the glass's. The melts were cooled under a load, which was chosen to bring six trial glasses near their measured densities. So fast a quench leaves more disorder than a real glass has, and the composition may really crystallise or unmix. VASP then calculated the cells in r²SCAN+rVV10 at one k-point, without spin. A cell counts as relaxed if no force is over 0.15 eV/Å. A learned potential proposes how the ions follow a strain or a field, and directions in which it slides are pinned. That can leave one cell's modulus a fifth too high. The moduli are Voigt's averages, an upper bound. Neighbours are counted within 0.4 Å of the sum of their covalent radii but not across four-membered rings, and their means are over the atoms. The mean bond length averages each kind of bond's median. The formation energy is from the elements' crystals and molecules, whose runs had their own cutoff and k-meshes, with no correction. The electrons' responses are plain r²SCAN's. The spectrum is of independent electrons on a finer mesh, with the empty bands raised by HSE06's shift. Tauc's line is fitted where α is 100,000 to 400,000 per cm. The index is at 1550 nm, from that spectrum alone. The index leaves out the defects' absorption, below the Tauc gap or under 0.25 eV in r²SCAN. A nearly gapless cell's index can be a fifth from the others'.", "check_against_measurements": {"summary": "Against measurements on chalcogenide films and glasses, this method's mean error, and its root-mean-square error in a change, were: density 3% low and 4% (32 cases, and 1 with no value); Young's modulus 14% low and 20% (32 cases); index 7% high and 11% (18 cases); dielectric constant κ 4% high and 24% (8 cases, and 2 with no value); Tauc gap 22% low and 29% (27 cases). Over amorphous materials of all sorts, they were 1% high and 2% for 50 bond lengths, and 1% high and 13% for 53 coordination numbers. Between like materials the Tauc gap did no better than predicting no change. There were too few cases to judge dielectric constant κ. No formation energy or thermal conductivity was compared.", "properties": {"density": {"bar": "met", "least_change_taken_as_resolved": "10%"}, "Young's modulus": {"bar": "missed, with an error in a change of 20%, against a bar of 13% and 44% for predicting no change", "least_change_taken_as_resolved": "22%"}, "refractive index": {"bar": "missed, with an error in a change of 11%, against a bar of 3.5% and 22% for predicting no change", "least_change_taken_as_resolved": "13%"}, "mean bond length": {"bar": "missed, with an error in a change of 2.7% among films, against a bar of 2% and 22% for predicting no change", "least_change_taken_as_resolved": "4%"}, "mean coordination number": {"bar": "missed, with an error in a change of 13% (15% among films), against a bar of 10% and 69% for predicting no change", "least_change_taken_as_resolved": "17%"}}, "failed": {"Tauc gap, between like materials": "an error in a change of 29%, against a bar of 9% and 24% for predicting no change"}}, "atoms_in_the_cell": {"As": 22, "Ge": 31, "Se": 51}, "density_g_per_cm3": 4.515, "youngs_modulus_gpa": 24.48, "mean_coordination": 2.788, "mean_bond_length_angstrom": 2.421, "formation_energy_ev_per_atom": -0.113, "static_dielectric_constant": 12.248, "refractive_index": 2.962, "tauc_gap_ev": 1.271, "bulk_modulus_gpa": 18.48, "shear_modulus_gpa": 9.568, "electronic_dielectric_constant": 8.356, "hse06_gap_between_levels_at_gamma_ev": 0.846, "failures": [], "structure_from_the_learned_potential": {"cubic_cell_side_angstrom": 14.28, "positions_angstrom": {"As": [[13.478, 11.588, 5.694], [0.726, 0.38, 13.886], [0.706, 12.776, 2.786], [5.311, 0.309, 14.11], [11.426, 11.485, 13.056], [1.365, 0.064, 5.721], [0.612, 9.944, 13.85], [9.0, 9.379, 5.451], [13.551, 6.154, 7.873], [1.579, 0.768, 3.307], [12.721, 13.05, 3.706], [12.483, 8.513, 11.072], [12.97, 4.741, 9.82], [4.037, 10.275, 6.071], [10.289, 2.749, 11.62], [13.229, 13.989, 6.043], [11.369, 3.15, 8.775], [8.171, 11.676, 6.115], [13.324, 11.738, 0.305], [1.545, 11.977, 4.975], [4.422, 4.577, 10.222], [8.448, 13.577, 1.407]], "Ge": [[6.492, 12.032, 1.421], [10.343, 8.389, 1.177], [8.245, 6.376, 13.086], [7.332, 10.95, 8.316], [2.388, 2.072, 13.16], [1.596, 5.619, 7.128], [7.414, 2.054, 3.944], [11.611, 13.934, 12.842], [10.173, 3.135, 5.497], [6.384, 8.798, 13.595], [3.776, 3.542, 5.091], [4.397, 13.226, 8.079], [3.944, 5.711, 8.06], [12.913, 10.924, 11.189], [10.936, 10.919, 8.226], [12.097, 7.614, 4.657], [2.065, 4.682, 10.864], [11.349, 5.056, 2.193], [4.726, 9.61, 3.762], [9.746, 5.037, 8.301], [5.876, 9.152, 7.333], [13.401, 1.814, 0.807], [3.418, 7.975, 1.512], [10.913, 8.651, 6.964], [10.408, 3.664, 14.002], [4.654, 2.12, 10.015], [1.293, 5.958, 3.528], [7.942, 3.384, 11.288], [0.041, 7.809, 9.496], [2.596, 10.438, 9.741], [12.223, 10.918, 2.377]], "Se": [[1.286, 6.931, 1.355], [2.898, 0.942, 11.126], [9.849, 0.384, 11.464], [2.93, 4.333, 2.996], [1.753, 3.361, 6.37], [10.272, 12.596, 6.683], [5.918, 12.308, 9.674], [1.852, 4.374, 13.175], [5.315, 4.958, 6.276], [7.402, 8.024, 11.61], [4.279, 7.688, 13.604], [6.87, 10.387, 3.075], [8.444, 1.784, 6.285], [13.428, 8.132, 13.202], [10.392, 7.272, 8.908], [10.387, 2.989, 3.154], [4.837, 1.553, 4.482], [10.061, 7.113, 3.353], [9.447, 5.351, 5.989], [12.625, 12.251, 9.281], [4.716, 7.828, 8.919], [0.937, 11.233, 11.819], [3.1, 10.234, 2.136], [13.26, 5.384, 4.076], [4.934, 12.489, 5.857], [12.296, 2.981, 6.553], [8.322, 14.024, 3.737], [0.91, 9.553, 8.199], [4.183, 2.312, 0.385], [13.646, 0.504, 11.911], [6.415, 11.124, 13.453], [12.914, 3.878, 14.075], [4.809, 7.273, 3.29], [13.428, 9.056, 3.198], [0.54, 3.233, 9.75], [7.371, 1.287, 0.611], [7.258, 7.816, 5.964], [6.638, 1.405, 11.12], [1.852, 7.047, 10.859], [9.915, 10.63, 2.19], [7.803, 7.584, 0.908], [10.477, 5.848, 12.691], [6.91, 4.451, 13.169], [9.148, 10.624, 9.816], [13.867, 2.104, 3.123], [1.746, 7.327, 5.408], [2.179, 12.655, 8.618], [4.714, 1.291, 7.791], [7.621, 4.796, 9.381], [4.59, 13.362, 1.806], [11.385, 0.515, 0.784]]}}, "structure_relaxed_by_dft": {"cubic_cell_side_angstrom": 14.286, "positions_angstrom": {"As": [[13.659, 11.663, 5.584], [0.722, 0.374, 13.838], [0.787, 12.885, 2.7], [5.251, 0.216, 14.162], [11.403, 11.454, 13.074], [1.299, 0.241, 5.634], [0.593, 9.881, 13.915], [9.007, 9.383, 5.388], [13.53, 6.156, 7.868], [1.575, 0.897, 3.212], [12.779, 13.098, 3.605], [12.475, 8.527, 11.074], [12.913, 4.793, 9.863], [4.049, 10.274, 6.109], [10.254, 2.741, 11.623], [13.169, 14.064, 5.903], [11.368, 3.112, 8.813], [8.219, 11.676, 6.088], [13.317, 11.714, 0.338], [1.707, 12.173, 4.911], [4.371, 4.591, 10.253], [8.446, 13.533, 1.43]], "Ge": [[6.471, 12.029, 1.511], [10.358, 8.337, 1.172], [8.243, 6.367, 13.097], [7.372, 10.957, 8.298], [2.369, 2.078, 13.103], [1.593, 5.65, 7.169], [7.392, 2.134, 4.002], [11.572, 13.904, 12.822], [10.257, 3.102, 5.491], [6.375, 8.803, 13.652], [3.784, 3.575, 5.145], [4.462, 13.239, 8.074], [3.924, 5.757, 8.102], [12.95, 10.91, 11.236], [10.994, 10.843, 8.2], [12.048, 7.61, 4.696], [2.035, 4.725, 10.916], [11.437, 5.08, 2.149], [4.696, 9.599, 3.794], [9.739, 4.972, 8.322], [5.911, 9.145, 7.342], [13.395, 1.864, 0.659], [3.378, 7.936, 1.547], [10.811, 8.595, 6.959], [10.418, 3.698, 14.01], [4.63, 2.153, 9.995], [1.265, 5.99, 3.604], [7.91, 3.384, 11.329], [0.024, 7.805, 9.501], [2.638, 10.429, 9.64], [12.198, 10.903, 2.424]], "Se": [[1.226, 6.915, 1.408], [2.842, 0.969, 11.049], [9.827, 0.349, 11.431], [2.868, 4.337, 3.062], [1.764, 3.381, 6.425], [10.36, 12.546, 6.685], [5.957, 12.32, 9.687], [1.934, 4.406, 13.239], [5.314, 4.997, 6.321], [7.387, 8.048, 11.653], [4.285, 7.644, 13.654], [6.861, 10.361, 3.135], [8.524, 1.751, 6.315], [13.406, 8.086, 13.214], [10.437, 7.223, 8.906], [10.421, 3.037, 3.141], [4.834, 1.604, 4.461], [10.078, 6.992, 3.362], [9.452, 5.294, 6.01], [12.675, 12.177, 9.274], [4.803, 7.827, 8.981], [0.971, 11.179, 11.916], [3.071, 10.209, 2.158], [13.206, 5.417, 4.174], [5.048, 12.475, 5.875], [12.393, 3.031, 6.597], [8.354, 14.111, 3.755], [0.896, 9.545, 8.167], [4.158, 2.255, 0.348], [13.629, 0.379, 11.859], [6.397, 11.13, 13.536], [12.919, 3.866, 13.826], [4.77, 7.254, 3.335], [13.373, 8.991, 3.185], [0.483, 3.274, 9.849], [7.359, 1.193, 0.541], [7.263, 7.819, 5.908], [6.57, 1.432, 11.167], [1.835, 7.096, 10.89], [9.906, 10.593, 2.189], [7.81, 7.566, 0.94], [10.46, 5.847, 12.624], [6.897, 4.451, 13.235], [9.199, 10.593, 9.789], [13.845, 2.179, 2.991], [1.713, 7.395, 5.457], [2.223, 12.624, 8.509], [4.731, 1.301, 7.779], [7.648, 4.895, 9.476], [4.578, 13.363, 1.917], [11.379, 0.555, 0.729]]}}, "run_times": ["melt and quench on a learned NEP in LAMMPS, and an anneal on PET-MAD-S 1.6, 6 runs (96 to 104 atoms): 1,106 to 1,246 s each on 4 vCPUs (AMD EPYC, Intel Xeon).", "r²SCAN+rVV10 relaxation in VASP, 6 runs (96 to 104 atoms): 386 to 1,347 s each on 16 vCPUs (AMD EPYC, Intel Xeon).", "r²SCAN response to a field in VASP, 4 runs (96 to 104 atoms): 1,701 to 4,171 s each on 16 vCPUs (AMD EPYC, Intel Xeon).", "r²SCAN+rVV10 force constants in VASP, 4 runs (96 to 104 atoms): 495 to 1,031 s each on 16 vCPUs (AMD EPYC, Intel Xeon).", "r²SCAN+rVV10 elastic constants in VASP, 6 runs (96 to 104 atoms): 657 to 1,148 s each on 16 vCPUs (AMD EPYC, Intel Xeon).", "HSE06 levels in VASP, 4 runs (96 to 104 atoms): 161 to 237 s each on 16 vCPUs (AMD EPYC).", "r²SCAN optical spectrum in VASP, 4 runs (96 to 104 atoms): 403 to 677 s each on 16 vCPUs (AMD EPYC, Intel Xeon)."]}